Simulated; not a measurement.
{"formula": "CrNiPdPt", "space_group": "I-4m2", "property": "magnetic moments under pressure", "method": {"name": "r²SCAN, from cells of slightly less and more volume with the shape and atoms relaxed, at 0 K", "program": "dft", "known_error": "In our tests of r²SCAN on three strongly magnetic metals, the net moment's fall with pressure was within 12% of the measured one in two of them, but three times too small in YFe₂, and in 29 crystals whose d ln m/d ln V was 1 or more, another meta-GGA found no magnetic order in half, and typically differed by a factor of two in the rest."}, "notes": ["The values leave out spin–orbit coupling.", "The remaining notes are on the crystal's structure and ground state.", "r²SCAN puts the magnetic metals Cr, Fe and Co too low in energy beside many of their compounds, so one that has been made can seem unstable, most of all where that element is among its competing phases.", "r²SCAN can give a metal moments that are too large, or that the real one lacks, and can choose the wrong order."], "values": {"log_moment_slope_with_log_volume": 1.12, "hydrostatic_bulk_modulus_GPa": 187}, "structure": {"cell": {"a": 3.849, "c": 7.368}, "sites": [["Cr", "2a", 0, 0, 0], ["Ni", "2b", 0, 0, 0.5], ["Pd", "2c", 0, 0.5, 0.25], ["Pt", "2d", 0, 0.5, 0.75]], "relaxed_in": "r²SCAN", "starting_structure": "a calculated one from the Alexandria database"}, "ground_state": {"method": "r²SCAN", "program": "dft", "energy_above_hull_meV_per_atom": 60, "magnetic_order": "antiferromagnetic"}, "notes_on_the_results": {"notes": ["With 2% less and more volume (steps of 0.02 in ln V), and the shape and atoms relaxed, in the same magnetic order, the pressure changes by +3.94 and −3.55 GPa, which is a bulk modulus of 187 GPa. Each 1% of volume changes a by 0.34% and c by 0.33%.", "The integral of the spin density's size, which is 1.13 μB per atom, changes by −2.29% when squeezed and by +2.18% when stretched, so d ln m/d ln V is 1.12."]}, "run_times": {"this_property": ["r²SCAN relaxation in a fixed cell, 8 runs (8 atoms, 810 k-points, spin-polarised, 1 step): 26 to 58 s each on 16 vCPUs, summing to 5.7 min."]}}